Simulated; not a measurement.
{"formula": "Ba2TiTaS6", "space_group": "R-3m", "property": "spin–orbit splittings at the band edges", "method": {"name": "r²SCAN with spin–orbit coupling", "program": "dft", "known_error": "In our tests on 11 semiconductors with no atom heavier than tellurium, r²SCAN's split-off energies were typically 5% under the measured ones (in Carrier and Wei, arXiv:cond-mat/0403409), while its gaps are usually too narrow, and its spin splittings have had only one test against measurement (Sakano et al., arXiv:1205.3005)."}, "notes": ["The bands, and so the gap, were made self-consistent with spin–orbit coupling, with no atom moved.", "The crystal has an inversion, which with time reversal keeps every level twofold, so no band's spins are split.", "Coordinates of k are in the reciprocal axes of the conventional cell."], "caution": "The crystal's structure or ground state is in some doubt; see the notes after the results.", "values": {"r²SCAN_gap_without_the_coupling_eV": 0.28, "r²SCAN_gap_with_the_coupling_eV": 0.24, "valence_top_at": "near k = (0.33, 0.33, 0.5)", "conduction_bottom_at": "zone-boundary point k = (0, 0, 1.5)", "valence_spin_splitting_meV": 0, "valence_spin_splitting_coefficient_α_eV_Å": 0, "conduction_split_off_energy_eV": 0.14, "conduction_spin_splitting_meV": 0, "conduction_spin_splitting_coefficient_α_eV_Å": 0}, "structure": {"cell": {"a": 6.875, "c": 34.108}, "sites": [["Ba", "6c", 0, 0, 0.1224], ["Ba", "6c", 0, 0, 0.2941], ["Ti", "6c", 0, 0, 0.4188], ["Ta", "3a", 0, 0, 0], ["Ta", "3b", 0, 0, 0.5], ["S", "18h", 0.1661, 0.8339, 0.2092], ["S", "18h", 0.1668, 0.8332, 0.6257]], "relaxed_in": "r²SCAN", "starting_structure": "a calculated one from the Alexandria database"}, "ground_state": {"method": "r²SCAN", "program": "dft", "energy_above_hull_meV_per_atom": 30, "magnetic_order": "none"}, "notes_on_the_results": {"notes": ["Without the coupling, the conduction edge at the zone-boundary point k = (0, 0, 1.5) has three levels within 50 meV. With it, the second pair of levels there lies 63 meV higher than the first, and the third 173 meV higher. That fits one threefold level which the crystal field has split, with a split-off energy of 136 meV, though the levels' orbitals weren't examined.", "Without the coupling, the valence edge isn't a threefold level that lies clear of the other bands, so it gets no split-off energy.", "The remaining notes are on the crystal's structure and ground state.", "The crystal lies 30 meV per atom above another structure of this formula, one from our own calculations in space group P-3m1.", "In r²SCAN, a gap as narrow as this crystal's is often half the real one, or less."]}, "run_times": {"this_property": ["r²SCAN+SOC single point with band energies (20 atoms, 32 k-points, with a search for the band edges over many further k-points): 21 s on 16 vCPUs (AMD EPYC)."]}}